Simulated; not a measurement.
{"formula": "Ga4TeSe3", "space_group": "P6_3mc", "property": "relaxed structure and formation energy", "method": {"name": "r²SCAN+rVV10", "program": "dft", "known_error": "On layered crystals in our tests, it missed measured formation enthalpies by 0.08 eV per atom and volumes by 1.9% on average. Its competing phases and elements may have used any of our builds. Put on one zero, their energies agreed within 0.13 meV per atom in nine of ten, but about one magnetic run in fifty ended in another state."}, "notes": ["The values with spin–orbit coupling rest on a further run, with no atom moved. All the others leave it out.", "The hull is built from a list of measured and predicted phases of these elements, in the same method. Most of those were relaxed by a learned potential and then loosely by DFT, which in a few left the potential's cell as it was.", "A label such as Ga1 counts that element's sites, in the structure's order.", "The formation energy is relative to α-Ga, trigonal Te and trigonal Se.", "Our list of phases has no other structure of this formula, so none was compared.", "Without spin–orbit coupling, a narrow gap in r²SCAN+rVV10 of a compound of Sb, Te, Hg or Tl can be too wide as well as too narrow.", "With spin–orbit coupling a gap in r²SCAN+rVV10 is usually too narrow, so it needn't be nearer the real one than the gap without."], "values": {"formation_energy_eV_per_atom": -0.587, "energy_above_hull_meV_per_atom": 25, "cohesive_energy_eV_per_atom": 3.43, "band_gap_eV": 1.05, "gap_is_direct": true, "least_direct_gap_eV": 1.05, "density_g_per_cm3": 5.15, "volume_Å3_per_atom": 25.95, "magnetic_order": "none", "formation_energy_with_spin_orbit_eV_per_atom": -0.584, "band_gap_with_spin_orbit_eV": 0.84, "least_direct_gap_with_spin_orbit_eV": 0.84, "dimensions_of_bonding": 2, "is_polar": true, "nearest_neighbours_Å": {"Ga–Ga": 2.42, "Ga–Se": 2.48, "Ga–Te": 2.6}, "neighbours": {"Ga1, Ga2 and Ga3": "1 Ga at 2.42 to 2.43 Å and 3 Se at 2.48 Å [GaSe₃, with angles of 101°]", "Ga4": "1 Ga at 2.42 Å and 3 Te at 2.60 Å [GaTe₃, with angles of 95°]", "Te": "3 Ga at 2.60 Å", "Se1, Se2 and Se3": "3 Ga at 2.48 Å"}, "lowest_mixture_of_other_formulas": [{"formula": "GaSe", "space_group": "R3m", "share_of_atoms": 0.75, "formation_energy_eV_per_atom": -0.676, "structure_is_from": "the Materials Project"}, {"formula": "GaTe", "space_group": "C2/m", "share_of_atoms": 0.25, "formation_energy_eV_per_atom": -0.416, "structure_is_from": "the Materials Project"}], "energy_above_that_mixture_meV_per_atom": 25}, "structure": {"cell": {"a": 3.839, "c": 32.535}, "sites": [["Ga", "2a", 0, 0, 0], ["Ga", "2a", 0, 0, 0.0748], ["Ga", "2b", "1/3", "2/3", 0.2433], ["Ga", "2b", "1/3", "2/3", 0.3178], ["Te", "2a", 0, 0, 0.3596], ["Se", "2a", 0, 0, 0.2088], ["Se", "2b", "1/3", "2/3", 0.4655], ["Se", "2b", "1/3", "2/3", 0.6091]], "relaxed_in": "r²SCAN+rVV10", "before_relaxation": {"source": "a calculated one, made by putting other elements into a structure from the Materials Project or the Crystallography Open Database and relaxing it with the learned potential PET-OMat", "space_group": "P6_3mc", "cell": {"a": 3.912, "c": 35.513}, "sites": [["Ga", "2a", 0, 0, 0], ["Ga", "2a", 0, 0, 0.0697], ["Ga", "2b", "1/3", "2/3", 0.2466], ["Ga", "2b", "1/3", "2/3", 0.3161], ["Te", "2a", 0, 0, 0.3545], ["Se", "2a", 0, 0, 0.2145], ["Se", "2b", "1/3", "2/3", 0.4679], ["Se", "2b", "1/3", "2/3", 0.6016]]}}, "notes_on_the_results": {"notes": ["DFT reaches this structure both by itself and after a learned potential has taken the relaxation's first steps. No distortion of lower symmetry was looked for, except any that an order of spins or orbitals brings, so the crystal may be unstable against one.", "Through their 3 Se, Ga1 to Ga3 each share corners with 6 Ga (Ga–Se–Ga 101°). Through its 3 Te, Ga4 shares corners with 6 Ga (Ga–Te–Ga 95°).", "The strongest bonds, judged by their lengths, form layers, and the shortest contact between those is Se–Se at 3.93 Å.", "No moments survive from a start with parallel spins.", "The band gap is direct, at Γ."]}, "run_times": {"relaxation_and_ground_state": ["The learned potential PET-MAD, first guess at the structure, which DFT may not use (16 atoms): 12 s on 4 vCPUs (Intel Xeon).", "r²SCAN+rVV10 single point, 3 runs (16 atoms): from 13 s (25 k-points) to 41 s (36 k-points, spin-polarised) on 4 vCPUs (Intel Xeon), summing to 83 s.", "r²SCAN+rVV10 relaxation, 4 runs (16 atoms): from 18 s (25 k-points, 5 steps) to 31 s (36 k-points, 5 steps) on 4 vCPUs, summing to 92 s.", "r²SCAN+rVV10 relaxation (16 atoms, 200 k-points, 5 steps): 20 s on 16 vCPUs (AMD EPYC).", "r²SCAN+rVV10 single point with band energies, 2 runs (16 atoms, 36 k-points): 11 s (bands at 3 k-points) and 38 s (bands at 42 k-points) on 4 vCPUs.", "r²SCAN+rVV10+SOC single point with band energies (16 atoms, 25 k-points, bands at 8 k-points): 37 s on 16 vCPUs (Intel Xeon Platinum 8259CL).", "r²SCAN+rVV10+SOC single point with band energies (16 atoms, 25 k-points, with a search for the band edges over many further k-points): 4 s on one H100 GPU.", "Together these used 31 vCPU-minutes and 4 s of an H100."]}}